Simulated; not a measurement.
{"material": "A free film of tetragonal (P4₂/nmc) HfO2 with (100) faces, 8 layers of cations thick, at -1.5% biaxial strain, bare", "series": ["A free film of tetragonal (P4₂/nmc) HfO2 with (100) faces, 8 layers of cations thick, bare. What changes is the strain.", "A free film of HfO2 with faces that come from the fluorite cube's {110}, 8 layers of cations thick, at -1.5% biaxial strain, bare. What changes is the phase and its face.", "A free film of a compound in the phase tetragonal (P4₂/nmc) with (100) faces, 8 layers of cations thick, at -1.5% biaxial strain, bare. What changes is the compound."], "method": "Plane-wave PAW DFT in VASP 6.6.1, with static nuclei and a 600 eV cutoff, on a neutral periodic film of Hf16O32 with 14 Å of vacuum and a dipole correction. It was cut from the crystal's r²SCAN+rVV10 structure (indexed on a cell of 3.565, 3.565 and 5.157 Å at 90.0°, 90.0° and 90.0°), with a face of 5.080 × 7.024 Å at 90.0°. Energies are on a 2×1 k-mesh that is shifted off Γ. Levels are on a 2×2 one with Γ, which can miss a band's edge, and so are HSE06's energies, as differences from r²SCAN+rVV10's. One-shot HSE06 is HSE06's energy and levels on r²SCAN+rVV10's orbitals, without self-consistency. There is no vibrational energy, substrate or electrode. The learned potential PET-MAD, with an electrostatic term of ours, relaxed 218 arrangements of a face on 1 cut between the layers of cations, with the inside held, and then 28 whole films. It also relaxed 13 starts made from the forms that like films take at another thickness or strain, in a smaller cell or in a like compound. With steps from PET-MAD, r²SCAN+rVV10 relaxed 6 structures, and this is the lowest. The others ended +0.00, +0.60, +0.60, +0.60 and +0.60 eV from it. One that only DFT keeps may have little or no barrier against leaving its phase. No larger cell was searched, and no other phase unless this film or a like one fell into it. Every atom was free, with no symmetry. The other functionals' values are single points on that structure and on its crystal's. By our own marks, a film keeps its phase if at most a twentieth of its middle layers' bonds break, as few are new, and as vectors they lie within 0.3 Å of the crystal's on average, and keep 40% of the differences between their lengths. A bond that moves by over 1.2 Å counts as broken.", "known_errors": ["r²SCAN+rVV10's bare surface energies, as means over Wulff shapes, against 17 measured on oxides, nearly all by calorimetry on powders: 28% off on average (our mark is 25%), and 7 are too large in size; the changes between them are 79% off (mark 50%), and 37 of 49 go the right way. This missed our marks. The measurements disagree too: monoclinic ZrO2 has 3.45 J/m² by its heat of solution (Radha et al., 2009), and 1.93 by that of adsorbing water (Drazin and Castro, 2015).", "r²SCAN+rVV10's shifts of the outer atoms, against 18 from diffraction on TiO2, Al2O3, MgO and ZnO: 64% off on average (our mark is 40%), and 12 are too large in size; 16 of 18 have the right sign. This missed our marks.", "The crystals' ionisation energies in HSE06, one-shot or self-consistent, against 9 from photoemission on oxides and GaN: 7% off on average (our mark is 10%), and 3 are too large in size; the changes between them are 71% off (mark 50%), and 24 of 27 go the right way. This missed our marks.", "A search with twice the effort, from another seed, found a lower form, by over 0.02 J/m², in 0 of 40 bare films that keep their phase. The largest gain was 0.00 J/m², or 0% of their mean surface energy.", "The records give the forms so found, but a film with no such start may have missed as much.", "In PBEsol, Quantum ESPRESSO's energies for each area differ from VASP's by 1.1% on average, in 82 of our bare films.", "On average over the 348 of our bare HfO2 films that had both, one-shot HSE06 differs from self-consistent HSE06 by 0.3% in the energy for each area, +0.05 eV (+0.6%) in the ionisation energy and +0.13 eV (+2.5%) in the gap.", "Another code, our DFT code, with its own PAW files, puts the polar, antipolar and tetragonal crystals' r²SCAN+rVV10 energies over the monoclinic's within 2.1 meV per cation of VASP's, and within 3.5%."], "doubts": ["Some of these results are doubtful; see the notes after them."], "thickness_at_the_crystal's_density_nm": 1.44, "r²SCAN+rVV10_phase": "Of the 96 bonds that its middle has as cut, it has broken 12, and it has made 0 new. As vectors they lie 0.38 Å from the crystal's, and have 140% of the differences between their lengths. The coordination there is 6.5. So it has left its phase, as it was cut. Of the compound's crystals that we calculated, each turned and strained to fit, the nearest to its middle is tetragonal (P4₂/nmc), with the atoms a root-mean-square 0.21 Å off, and the next is cubic P-43m (the rhombohedral R3m phase before any strain), at 0.28 Å. That is no close fit.", "energies": {"about": "The film's energy over that of its crystal under the same strain, for the area of its two faces, so it's their mean.", "excess_energy_J_per_m2": {"r²SCAN+rVV10": 1.647, "r²SCAN": 1.343, "PBEsol": 1.231, "LDA": 1.507, "one-shot HSE06": 1.176, "HSE06": 1.17, "spread_as_percent_of_the_main_value": 29}, "the_compound's_usual_phase": "monoclinic (P2₁/c)", "the_film's_energy_over_that_phase's_crystal_meV_per_cation": {"r²SCAN+rVV10": 601.7, "r²SCAN": 543.6, "PBEsol": 491.3, "LDA": 528.6, "one-shot HSE06": 501.1, "HSE06": 498.4}, "its_own_crystal's_part_of_that_meV_per_cation": {"r²SCAN+rVV10": 143.3, "r²SCAN": 169.8, "PBEsol": 148.8, "LDA": 109.0, "one-shot HSE06": 173.7, "HSE06": 172.8}}, "r²SCAN+rVV10_stress": {"about": "The film's stress beyond its crystal's, as the mean of its two faces. It's positive where a face would shrink, and x is along the cell's first axis.", "excess_stress_N_per_m": {"xx": -7.86, "yy": 10.93, "xy": -0.04}, "the_crystal's_own_GPa": {"xx": -5.96, "yy": -4.64, "xy": 0.05}}, "levels_eV": {"the_top's_vacuum_over_the_bottom's": {"r²SCAN+rVV10": 0.0, "r²SCAN": 0.0, "PBEsol": 0.0, "LDA": 0.0, "HSE06": 0.0}, "about_the_edges": "Against the vacuum beside each face. The film's own edges are its last filled and first empty levels, wherever in the film they lie.", "the_film's_own_edges": {"r²SCAN+rVV10": {"top": {"ionisation_energy": 5.83, "electron_affinity": 1.7}, "bottom": {"ionisation_energy": 5.83, "electron_affinity": 1.7}, "gap": 4.13}, "one-shot HSE06": {"top": {"ionisation_energy": 6.59, "electron_affinity": 1.28}, "bottom": {"ionisation_energy": 6.59, "electron_affinity": 1.28}, "gap": 5.31}, "HSE06": {"top": {"ionisation_energy": 6.53, "electron_affinity": 1.33}, "bottom": {"ionisation_energy": 6.53, "electron_affinity": 1.33}, "gap": 5.2}}}, "r²SCAN+rVV10_structure": {"about": "Coordinations are Hoppe's effective ones, with their weighted bond lengths. An anion's charge is Bader's, with its hydrogens'. A face's anions are those down to 1.2 Å under its outer layer of cations.", "space_group_within_0.05_A": "P2_1/m", "its_cut_leaves_two_like_faces": true, "the_crystal": {"coordination": 7.1, "bond_A": 2.145, "bader_charge_e": 2.67, "anions": ["8 O on 4 cations at 2.19 Å, -1.34 e"]}, "layers_of_cations_from_the_top": {"coordination": [5.7, 6.7, 6.5, 6.6, 6.6, 6.5, 6.7, 5.7], "bond_A": [2.094, 2.121, 2.106, 2.114, 2.114, 2.106, 2.121, 2.094], "bader_charge_e": [2.6, 2.63, 2.64, 2.65, 2.65, 2.64, 2.63, 2.6]}, "spacings_between_them_A": [1.208, 2.463, 1.353, 2.358, 1.353, 2.462, 1.209], "their_changes_from_the_crystal's_percent": [-33.0, 36.5, -25.0, 30.7, -25.0, 36.5, -33.0], "each_face's_anions_and_any_foreign_ones_inside": {"top": ["4 O on 3 cations at 2.12 Å, -1.31 e"], "bottom": ["4 O on 3 cations at 2.12 Å, -1.31 e"]}, "cell_A": [[5.08, 0.0, 0.0], [0.0, 7.024, 0.0], [0.0, 0.0, 27.2]], "fractional_positions": {"O": "0.4511 0.5001 0.7423; 0.4511 0.0001 0.7423; 0.9758 0.5000 0.7395; 0.9758 0.0000 0.7395; 0.4931 0.7501 0.6740; 0.4931 0.2501 0.6740; 0.9813 0.2500 0.6695; 0.9813 0.7500 0.6695; 0.7894 0.0000 0.6049; 0.7894 0.5000 0.6049; 0.2793 0.0000 0.6007; 0.2793 0.5000 0.6007; 0.3481 0.7500 0.5355; 0.3480 0.2500 0.5354; 0.8375 0.2500 0.5327; 0.8375 0.7500 0.5327; 0.6625 0.5000 0.4673; 0.6625 0.0000 0.4673; 0.1520 0.5000 0.4645; 0.1520 0.0000 0.4645; 0.2207 0.7500 0.3992; 0.2207 0.2500 0.3992; 0.7106 0.2500 0.3951; 0.7106 0.7500 0.3951; 0.5189 0.0000 0.3305; 0.5189 0.5000 0.3305; 0.0072 0.9999 0.3260; 0.0072 0.4999 0.3260; 0.5245 0.2500 0.2605; 0.5245 0.7500 0.2605; 0.0493 0.2499 0.2577; 0.0493 0.7499 0.2577", "Hf": "0.2251 0.2501 0.7281; 0.2251 0.7501 0.7281; 0.7143 0.5000 0.6836; 0.7143 0.0000 0.6836; 0.0732 0.2500 0.5931; 0.0732 0.7500 0.5931; 0.5555 0.0000 0.5433; 0.5555 0.5000 0.5433; 0.9445 0.2500 0.4566; 0.9445 0.7500 0.4566; 0.4268 0.5000 0.4069; 0.4268 0.0000 0.4069; 0.7860 0.2500 0.3164; 0.7860 0.7500 0.3164; 0.2752 0.9999 0.2719; 0.2752 0.4999 0.2719"}}, "notes_on_the_results": {"doubts": ["This film has left the phase that it was cut from, so its values are those of what it became, and its energy for each area isn't that phase's surface energy. "]}, "run_times": ["a crystal's r²SCAN+rVV10 relaxation in VASP, with steps from PET-MAD, 7 runs (12 atoms): 264 to 627 s each on 8 vCPUs (AMD EPYC).", "a search of the faces with the learned potential PET-MAD, 2 runs (48 atoms): 219 to 252 s each on 16 vCPUs (AMD EPYC).", "a film's r²SCAN+rVV10 relaxation in VASP, with steps from PET-MAD, 7 runs (48 atoms): 368 to 2,175 s each on 16 vCPUs (AMD EPYC).", "relaxations with the learned potential PET-MAD, 2 runs (48 atoms): 49 to 97 s each on 8 vCPUs (AMD EPYC, Intel Xeon).", "a film's single points in VASP, in r²SCAN+rVV10, r²SCAN, PBEsol and the LDA, with Bader's charges by critic2 (48 atoms): 624 s on 16 vCPUs (AMD EPYC).", "a film's one-shot HSE06 single point in VASP, after one in r²SCAN+rVV10 (48 atoms): 620 s on 16 vCPUs (AMD EPYC).", "a film's HSE06 single point in VASP, after one in r²SCAN+rVV10 (48 atoms): 5,104 s on 32 vCPUs (AMD EPYC).", "a crystal's single points in VASP, in r²SCAN+rVV10, r²SCAN, PBEsol and the LDA, with Bader's charges by critic2, 3 runs (12 atoms): 132 to 288 s each on 8 vCPUs (AMD EPYC).", "a crystal's one-shot HSE06 single point in VASP, after one in r²SCAN+rVV10, 4 runs (12 atoms): 132 to 212 s each on 8 vCPUs (AMD EPYC).", "a crystal's HSE06 single point in VASP, after one in r²SCAN+rVV10, 4 runs (12 atoms): 583 to 969 s each on 32 vCPUs (AMD EPYC).", "a crystal's r²SCAN+rVV10 relaxation in VASP, with steps from PET-MAD, 3 runs (12 to 24 atoms): 415 to 482 s each on 16 vCPUs (AMD EPYC).", "a crystal's single points in VASP, in r²SCAN+rVV10, r²SCAN, PBEsol and the LDA, with Bader's charges by critic2 (12 atoms): 176 s on 16 vCPUs (AMD EPYC)."]}